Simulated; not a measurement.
{"formula": "NaMo2O2(PO4)(P2O7)", "space_group": "P2_1/c", "property": "band gap and magnetic moments under pressure", "method": {"name": "r²SCAN+U (U = 2.7 eV on Mo), from cells of slightly less and more volume with the shape and atoms relaxed, at 0 K", "program": "dft", "known_error": "In our tests of r²SCAN on nine mostly stiff crystals without moments, the gap's dE/d ln V was on average 1.0 eV from the measured one and its dE/dP 7 meV per GPa, though a soft crystal's error per GPa can be many times that, and those tests say nothing of a magnet's slopes."}, "notes": ["The remaining notes are on the crystal's structure and ground state.", "The gap in r²SCAN+U may be too narrow, but a U on Mo or W can also open a gap in a crystal that is really a metal.", "r²SCAN+U can choose the wrong magnetic order, or give one to a crystal that really has none.", "A U can give moments to a compound with one d electron that really has none, as it does the metal SrVO₃, and VO₂, whose ions really pair."], "caution": "Some of these results are doubtful; see the notes after them.", "structure": {"cell": {"a": 6.389, "b": 22.419, "c": 8.621, "beta": 126.12}, "sites": [["Na", "4e", 0.0281, 0.1332, 0.207], ["Mo", "4e", 0.252, 0.7082, 0.0375], ["Mo", "4e", 0.4447, 0.0641, 0.7195], ["P", "4e", 0.0208, 0.099, 0.8008], ["P", "4e", 0.3605, 0.2035, 0.5878], ["P", "4e", 0.4677, 0.5823, 0.3455], ["O", "4e", 0.0553, 0.6602, 0.7897], ["O", "4e", 0.0644, 0.2068, 0.4573], ["O", "4e", 0.1319, 0.0581, 0.7256], ["O", "4e", 0.1891, 0.5667, 0.7014], ["O", "4e", 0.1805, 0.7236, 0.4418], ["O", "4e", 0.2439, 0.1113, 0.0238], ["O", "4e", 0.2745, 0.0633, 0.48], ["O", "4e", 0.3107, 0.6243, 0.1789], ["O", "4e", 0.3684, 0.5772, 0.4669], ["O", "4e", 0.4269, 0.1884, 0.4456], ["O", "4e", 0.4532, 0.1539, 0.7379], ["O", "4e", 0.4921, 0.0228, 0.2181], ["O", "4e", 0.4914, 0.238, 0.1889]], "relaxed_in": "r²SCAN+U (U = 2.7 eV on Mo)", "starting_structure": "a measured one from the Crystallography Open Database"}, "values": {"gap_slope_with_pressure_meV_per_GPa": 4.6, "gap_slope_with_log_volume_eV": -0.25, "least_direct_gap_slope_with_log_volume_eV": -1.83, "log_moment_slope_with_log_volume": 0.09, "hydrostatic_bulk_modulus_GPa": 54.2}, "ground_state": {"method": "r²SCAN+U", "program": "dft", "energy_above_hull_meV_per_atom": 0, "band_gap_eV": 2.34, "magnetic_order": "ferrimagnetic"}, "notes_on_the_results": {"notes": ["With 2% less and more volume (steps of 0.02 in ln V), and the shape and atoms relaxed, in the same magnetic order, the pressure changes by +1.12 and −1.05 GPa, which is a bulk modulus of 54.2 GPa. Each 1% of volume changes a by 0.20%, b by 0.32% and c by 0.50%, and the angles too.", "The r²SCAN+U gap changes by +8 meV when squeezed and by −2 meV when stretched, so dE/d ln V is −0.25 eV and dE/dP is 4.6 meV per GPa. The two sides differ, so that slope is rough.", "The least direct gap changes by +37 meV when squeezed and by −36 meV when stretched, so its dE/d ln V is −1.83 eV and its dE/dP is 33.7 meV per GPa.", "The integral of the spin density's size, which is 0.13 μB per atom, changes by −0.18% when squeezed and by +0.19% when stretched, so d ln m/d ln V is 0.09.", "A slope of under 1 eV in the volume is within the method's error, so even its sign is unsure.", "The remaining notes are on the crystal's structure and ground state.", "Its opposed Mo moments are equal, as in an antiferromagnet, and it counts as ferrimagnetic only because no symmetry relates their sites."]}, "run_times": {"this_property": ["r²SCAN+U relaxation in a fixed cell, 7 runs (76 atoms, 40 k-points, spin-polarised): from 3.2 min (8 steps) to 10 min (7 steps) on 16 vCPUs, summing to 46 min.", "r²SCAN+U single point with band energies, 3 runs (76 atoms, 40 k-points, bands at 34 k-points, spin-polarised): 67 s to 4.0 min each on 16 vCPUs, summing to 6.3 min.", "Together these used 14 vCPU-hours."]}}